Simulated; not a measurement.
{"formula": "Li4AmAs2", "space_group": "R-3m", "property": "orbital make-up of the electronic states", "method": {"name": "r²SCAN, with Löwdin's projections of the states", "program": "our DFT code", "known_error": "In our tests on 61 crystals, our DFT code and VASP agreed within 0.05 eV on a centre and 1 point on a share nine times in ten, but another choice of orbitals often changes a share by 10 to 60% of itself, and typically moves a centre by 0.1 eV, or by 0.3 for an early metal's d and 0.7 for a metal's p."}, "notes": ["Our DFT code projects the states on free atoms' orbitals, made orthogonal by Löwdin's method, and our own script averages over energy, so counts and shares are approximate.", "A shell's centre is the mean energy of the middle 80% of its filled states, over all its element's atoms, and its marks are the means around their 10% and 90% points. Its count includes its share of the bonds, so a formally empty shell has one too.", "Energies are from the Fermi level, and states are counted down to −12 eV, or −17 for Am 6d, As 4s and As 4p. A shell may have gaps between its marks, so its centre is a mean and needn't be a level. Weight in a distant band can pull a mark far out, and the centre too.", "In reality the 5f states of Am are much changed by spin–orbit coupling and by correlation, which are left out, so their figures are only a rough guide.", "Densities of states are of both spins, and are converged to about 5%, except beside narrow peaks and in dips. Those at the Fermi level are averaged over about 0.1 eV, so beside a steep edge they take in its tail.", "The rest of the states lies in shells that aren't named, such as most elements' outer s, or in no orbital, as between the atoms. Most metals' empty p shells aren't projected on, so their neighbours' counts and shares take in part of that weight.", "The d shell of Am is wide enough to take in part of the neighbours' states, so its weight in the filled states and at the Fermi level can be too high.", "The remaining notes are on the crystal's structure and ground state.", "Nearly all the compounds of Am from which the hull is built are copies of like elements' compounds, so a missing competing phase is likelier than usual.", "A partly filled 5f shell has several states in r²SCAN, and a calculation can end in one that is up to 0.1 eV per atom above the lowest, with another gap and another ranking of the magnetic orders. In our tests, r²SCAN's volumes for metals with moments on americium ran from 4 to 15% too large. In our tests against measurement, r²SCAN bound trivalent americium too weakly, by about 0.8 eV for each Am atom, and tetravalent by 0.4. So it can make americium divalent where it really isn't.", "The ground state's moments on americium are the spins alone, without the orbital moments that spin–orbit coupling brings. In trivalent americium, the usual kind, the orbital moment cancels the spin, so americium may really have no moment.", "DFT can miss strong correlation in the 5f bands of americium, so the real states at the Fermi level may be quite different.", "r²SCAN can give a metal moments that are too large, or that the real one lacks, and can choose the wrong order."], "values": {"filled_shells": {"Am 6d": {"electrons_per_atom": 1.8, "centre_eV": null, "lower_mark_eV": null, "upper_mark_eV": -1.0}, "Am 5f": {"electrons_per_atom": 6.8, "centre_eV": -0.48, "lower_mark_eV": -0.8, "upper_mark_eV": -0.3}, "As 4s": {"electrons_per_atom": 1.5, "centre_eV": -10.8, "lower_mark_eV": -11.1, "upper_mark_eV": -10.0}, "As 4p": {"electrons_per_atom": 4.4, "centre_eV": -2.72, "lower_mark_eV": -3.9, "upper_mark_eV": -1.9}}, "states_at_the_fermi_level_per_eV_per_atom": 0.17, "mean_states_per_eV_per_atom_in_ranges_from_the_fermi_level": {"−1.5 to 0 eV": 0.67, "−0.3 to 0 eV": 0.4, "0 to 0.3 eV": 0.13, "0 to 1.5 eV": 0.2}, "shares_at_the_fermi_level_percent": {"Am 5f": 57, "Am 6d": 18, "As 4p": 13, "the rest": 11}, "states_at_the_fermi_level_per_eV_per_atom_of_its_element": {"Am 6d": 0.22, "Am 5f": 0.67, "As 4s": 0.002, "As 4p": 0.078}}, "structure": {"cell": {"a": 4.343, "c": 23.509}, "sites": [["Li", "6c", 0, 0, 0.1377], ["Li", "6c", 0, 0, 0.4266], ["Am", "3a", 0, 0, 0], ["As", "6c", 0, 0, 0.2497]], "relaxed_in": "r²SCAN", "starting_structure": "a guess, made by putting other elements into another crystal's structure, with its cell estimated from like compounds, by learned potentials and a fit to DFT's volumes"}, "ground_state": {"method": "r²SCAN", "program": "our DFT code", "energy_above_hull_meV_per_atom": 8, "magnetic_order": "ferromagnetic"}, "notes_on_the_results": {"notes": ["Part of Am 6d lies far down, among the s bands, which pull its lower mark down to −10.8 eV, and can pull its centre too, which comes out at −3.78 eV, so neither is given as a value.", "Within 1.5 eV of the Fermi level the density of states, per eV and atom and averaged over about 0.1 eV, is highest (3.28) at −0.50 eV. It stays above half of that from −0.62 to −0.38 eV. Unaveraged, it is under 0.002, as in a gap or a very light band, from about −1.22 to −0.67 eV.", "The remaining notes are on the crystal's structure and ground state.", "Spin–orbit coupling takes the ground state's density of states at the Fermi level from 0.17 to 0.38 per eV per atom."]}, "run_times": {"this_property": ["Our DFT code, r²SCAN single point with density of states (7 atoms, 10×10×10 k-mesh, 18×18×18 k-mesh for the density of states, spin-polarised): 59 s on 16 vCPUs (Intel Xeon)."]}}